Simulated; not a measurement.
{"material": "amorphous Hf₇₅Si₂₅ oxide", "family": "amorphous high-κ oxides", "design": {"base": "Hf", "second": "Si", "second_percent": 25, "third": null, "third_percent": 0, "fourth": null, "fourth_percent": 0, "nitrogen": 0}, "nominal_atomic_percent": {"Hf": 25.0, "O": 66.67, "Si": 8.33}, "method": "One cell of this glass, which learned potentials quenched from the melt and DFT then relaxed. One cell's values scatter about the glass's. Springs kept the hot anions from pairing. So fast a quench leaves more disorder than a real glass has, and the composition may really crystallise or unmix. VASP then calculated the cells in r²SCAN+rVV10 at one k-point, without spin. A cell counts as relaxed if no force is over 0.15 eV/Å. A learned potential proposes how the ions follow a strain or a field, and directions in which it slides are pinned. That can leave one cell's modulus a fifth too high. The moduli are Voigt's averages, an upper bound. Neighbours are counted within 1.32 times the cation's usual distance to its three nearest anions, and their means are over the cations. The mean bond length averages each kind of bond's median. The formation energy is from the elements' crystals and molecules, whose runs had their own cutoff and k-meshes, with no correction. The electrons' responses are plain r²SCAN's. The spectrum is of independent electrons on a finer mesh, with the empty bands raised by HSE06's shift. Tauc's line is fitted where α is 30,000 to 200,000 per cm, and no gap is given where it ends well below the cells' lowest transitions. The index is at 633 nm, from ε∞ in a finite field, with that spectrum's dispersion.", "check_against_measurements": {"summary": "Against measurements on dense films and bulk glasses of oxides and oxynitrides, this method's mean error, and its root-mean-square error in a change, were: density 1% low and 5% (45 cases); Young's modulus 18% low and 21% (29 cases); index 1% high and 3% (34 cases); dielectric constant κ 3% low and 37% (76 cases); Tauc gap 13% low and 23% (31 cases, and 1 with no value). Over amorphous materials of all sorts, they were 1% high and 2% for 50 bond lengths, and 1% high and 13% for 53 coordination numbers. No formation energy or thermal conductivity was compared.", "properties": {"density": {"bar": "met", "least_change_taken_as_resolved": "12%"}, "Young's modulus": {"bar": "missed, with an error in a change of 21% (23% among films), against a bar of 11% and 64% for predicting no change", "least_change_taken_as_resolved": "26%"}, "refractive index": {"bar": "missed, with an error in a change of 4.1% among films, against a bar of 3.5% and 19% for predicting no change", "least_change_taken_as_resolved": "7%"}, "dielectric constant κ": {"bar": "missed, with an error in a change of 37% (45% among films), against a bar of 15% and 90% for predicting no change", "least_change_taken_as_resolved": "57%"}, "Tauc gap": {"bar": "missed, with an error in a change of 23%, against a bar of 9% and 39% for predicting no change", "least_change_taken_as_resolved": "26%"}, "mean bond length": {"bar": "missed, with an error in a change of 2.7% among films, against a bar of 2% and 22% for predicting no change", "least_change_taken_as_resolved": "4%"}, "mean coordination number": {"bar": "missed, with an error in a change of 13% (15% among films), against a bar of 10% and 69% for predicting no change", "least_change_taken_as_resolved": "17%"}}}, "atoms_in_the_cell": {"Hf": 25, "O": 68, "Si": 9}, "density_g_per_cm3": 7.134, "youngs_modulus_gpa": 121.552, "mean_coordination": 5.618, "mean_bond_length_angstrom": 2.0, "formation_energy_ev_per_atom": -3.498, "static_dielectric_constant": 12.044, "refractive_index": 1.892, "tauc_gap_ev": 5.743, "bulk_modulus_gpa": 96.767, "shear_modulus_gpa": 47.089, "electronic_dielectric_constant": 3.491, "hse06_gap_between_levels_at_gamma_ev": 5.342, "failures": [], "structure_from_the_learned_potential": {"cubic_cell_side_angstrom": 11.076, "positions_angstrom": {"Hf": [[10.794, 5.539, 4.038], [9.984, 6.369, 9.026], [9.75, 3.697, 0.98], [0.082, 6.839, 0.964], [3.32, 0.315, 3.681], [0.423, 7.55, 6.29], [2.694, 9.499, 1.117], [10.214, 9.618, 0.331], [6.665, 6.068, 9.547], [7.098, 1.021, 10.776], [3.552, 9.854, 7.039], [6.375, 1.143, 7.519], [8.985, 0.879, 2.281], [10.972, 9.435, 3.501], [5.961, 9.709, 4.93], [5.344, 4.983, 6.0], [1.422, 4.213, 10.428], [6.918, 8.03, 7.268], [4.323, 3.353, 0.818], [8.196, 3.243, 5.427], [2.992, 7.605, 4.348], [9.255, 10.798, 5.897], [6.007, 2.219, 3.307], [1.176, 1.631, 1.461], [0.253, 4.1, 6.822]], "O": [[1.371, 10.711, 7.604], [6.989, 3.453, 7.229], [4.194, 6.169, 4.92], [5.398, 0.488, 4.176], [5.139, 11.043, 6.565], [4.864, 2.104, 8.268], [10.099, 3.927, 4.997], [6.52, 10.828, 9.072], [10.517, 5.281, 10.801], [6.164, 6.15, 7.45], [2.23, 0.226, 0.561], [5.903, 10.023, 0.192], [2.954, 7.246, 2.349], [3.787, 8.048, 0.137], [6.727, 6.367, 2.993], [5.872, 3.232, 4.989], [6.967, 6.008, 0.392], [6.975, 7.718, 5.181], [0.121, 5.169, 2.176], [8.596, 10.765, 0.504], [10.825, 10.907, 1.859], [8.54, 4.819, 2.088], [10.417, 2.354, 2.293], [10.232, 6.141, 7.029], [11.065, 0.577, 5.467], [7.434, 5.174, 5.214], [10.148, 8.284, 2.116], [9.473, 3.318, 7.361], [7.503, 9.816, 6.377], [4.04, 9.897, 9.019], [0.103, 10.417, 9.928], [6.491, 9.329, 2.97], [4.206, 2.107, 2.476], [8.248, 7.234, 8.618], [7.817, 2.018, 9.09], [5.536, 4.444, 9.504], [6.74, 0.639, 1.899], [1.899, 6.099, 0.173], [0.689, 4.857, 8.624], [4.295, 10.399, 2.086], [6.074, 3.922, 1.982], [1.924, 9.775, 3.113], [4.001, 9.343, 4.589], [1.805, 1.459, 3.295], [5.098, 8.605, 6.744], [8.379, 4.767, 9.252], [4.287, 5.401, 0.825], [8.366, 2.312, 0.671], [0.832, 7.48, 4.126], [1.037, 8.591, 0.62], [8.065, 2.228, 3.649], [9.229, 6.7, 4.164], [5.442, 1.988, 10.986], [0.162, 8.324, 8.206], [6.045, 8.155, 9.308], [9.805, 10.545, 7.778], [2.688, 0.336, 5.702], [3.214, 3.543, 9.778], [10.424, 9.029, 5.489], [7.973, 1.316, 6.159], [2.301, 3.3, 1.052], [2.324, 8.248, 6.305], [9.174, 10.603, 3.81], [0.158, 2.745, 10.896], [9.95, 7.712, 10.613], [1.111, 5.486, 5.569], [4.006, 4.346, 7.296], [1.262, 2.371, 6.885]], "Si": [[8.184, 3.42, 8.352], [5.492, 9.634, 9.691], [3.339, 6.666, 0.855], [4.412, 3.594, 8.666], [0.082, 9.979, 8.403], [7.639, 6.528, 4.321], [7.013, 5.275, 1.825], [5.891, 10.28, 1.843], [1.277, 0.842, 6.376]]}}, "structure_relaxed_by_dft": {"cubic_cell_side_angstrom": 11.054, "positions_angstrom": {"Hf": [[10.787, 5.504, 4.004], [9.982, 6.361, 8.996], [9.72, 3.69, 0.948], [0.072, 6.829, 0.958], [3.325, 0.333, 3.683], [0.414, 7.51, 6.253], [2.685, 9.493, 1.124], [10.177, 9.596, 0.341], [6.647, 6.043, 9.527], [7.074, 1.004, 10.753], [3.537, 9.821, 7.015], [6.366, 1.121, 7.492], [8.962, 0.887, 2.281], [10.94, 9.41, 3.489], [5.952, 9.687, 4.93], [5.337, 4.981, 5.986], [1.418, 4.214, 10.408], [6.907, 8.018, 7.272], [4.309, 3.347, 0.81], [8.181, 3.244, 5.419], [2.983, 7.61, 4.33], [9.235, 10.774, 5.888], [6.003, 2.221, 3.292], [1.167, 1.65, 1.478], [0.246, 4.093, 6.802]], "O": [[1.37, 10.676, 7.589], [6.964, 3.452, 7.214], [4.197, 6.183, 4.898], [5.414, 0.493, 4.17], [5.119, 11.012, 6.538], [4.853, 2.074, 8.252], [10.086, 3.913, 4.984], [6.491, 10.789, 9.053], [10.497, 5.269, 10.768], [6.151, 6.137, 7.437], [2.232, 0.252, 0.586], [5.89, 9.997, 0.198], [2.968, 7.273, 2.32], [3.776, 8.063, 0.1], [6.714, 6.352, 3.005], [5.88, 3.244, 4.97], [6.959, 6.005, 0.397], [7.0, 7.725, 5.188], [0.14, 5.14, 2.142], [8.568, 10.749, 0.504], [10.797, 10.892, 1.868], [8.543, 4.82, 2.09], [10.384, 2.361, 2.28], [10.194, 6.102, 6.998], [11.039, 0.58, 5.465], [7.439, 5.179, 5.226], [10.096, 8.268, 2.097], [9.452, 3.305, 7.351], [7.48, 9.816, 6.392], [4.016, 9.872, 8.996], [0.128, 10.37, 9.92], [6.488, 9.294, 2.969], [4.19, 2.101, 2.473], [8.234, 7.204, 8.603], [7.789, 1.994, 9.066], [5.523, 4.414, 9.492], [6.724, 0.635, 1.897], [1.891, 6.112, 0.161], [0.688, 4.864, 8.6], [4.288, 10.371, 2.096], [6.067, 3.917, 1.968], [1.919, 9.756, 3.131], [3.993, 9.341, 4.59], [1.794, 1.465, 3.311], [5.089, 8.58, 6.726], [8.36, 4.741, 9.254], [4.277, 5.402, 0.797], [8.33, 2.312, 0.667], [0.822, 7.453, 4.089], [1.022, 8.587, 0.657], [8.054, 2.229, 3.638], [9.236, 6.688, 4.149], [5.414, 1.965, 10.973], [0.166, 8.28, 8.177], [6.035, 8.127, 9.298], [9.783, 10.496, 7.77], [2.687, 0.343, 5.695], [3.202, 3.525, 9.761], [10.402, 9.01, 5.472], [7.963, 1.316, 6.145], [2.287, 3.322, 1.068], [2.308, 8.227, 6.268], [9.141, 10.578, 3.807], [0.161, 2.737, 10.87], [9.945, 7.708, 10.573], [1.11, 5.478, 5.552], [4.0, 4.329, 7.276], [1.259, 2.365, 6.899]], "Si": [[8.158, 3.403, 8.34], [5.462, 9.601, 9.68], [3.336, 6.675, 0.827], [4.402, 3.565, 8.645], [0.09, 9.936, 8.393], [7.643, 6.527, 4.323], [7.006, 5.272, 1.829], [5.883, 10.25, 1.849], [1.277, 0.84, 6.376]]}}, "run_times": ["melt and quench on the learned potential PET-MAD-S 1.6 (with VASP's single points, to correct its pressure), 3 runs (99 atoms): 5,259 to 6,673 s each on 4 vCPUs (AMD EPYC).", "r²SCAN+rVV10 relaxation in VASP, 6 runs (99 to 102 atoms): 273 to 834 s each on 16 vCPUs (AMD EPYC, Intel Xeon).", "r²SCAN response to a field in VASP, 4 runs (99 to 102 atoms): 1,004 to 1,552 s each on 16 vCPUs (AMD EPYC, Intel Xeon).", "r²SCAN+rVV10 force constants in VASP, 4 runs (99 to 102 atoms): 426 to 570 s each on 16 vCPUs (AMD EPYC, Intel Xeon).", "r²SCAN+rVV10 elastic constants in VASP, 6 runs (99 to 102 atoms): 722 to 988 s each on 16 vCPUs (AMD EPYC, Intel Xeon).", "HSE06 levels in VASP, 4 runs (99 to 102 atoms): 149 to 307 s each on 16 vCPUs (AMD EPYC, Intel Xeon).", "r²SCAN optical spectrum in VASP, 4 runs (99 to 102 atoms): 424 to 662 s each on 16 vCPUs (AMD EPYC, Intel Xeon).", "melt and quench on the learned potential PET-MAD-S 1.6, 3 runs (99 to 102 atoms): 3,770 to 7,107 s each on 4 vCPUs (AMD EPYC, Intel Xeon)."]}